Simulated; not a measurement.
{"formula": "ScPtGa2", "space_group": "Cmcm", "property": "electric field gradients and quadrupole couplings", "method": {"name": "r²SCAN", "program": "dft", "known_error": "These runs use's own PAW data, which differ from the ground state's."}, "notes": ["The gradients are for atoms at rest. Vzz is the tensor's principal value of largest size. A coupling is the size of eQVzz/h, for the isotope's tabulated quadrupole moment Q (Stone, IAEA, INDC(NDS)-0833, 2021).", "Spin–orbit coupling is left out, which can move the gradients at and beside Pt. In our tests it moved some heavy elements' by next to nothing, and Bi's in Bi₂Se₃ by over half.", "We haven't compared a gradient at Pt with measurement, so the known error doesn't cover it."], "caution": "Some of these results are doubtful; see the notes after them.", "values": {"sites": {"Sc": {"Vzz_1e21_V_per_m2": -2.98, "asymmetry": 0.91, "isotope": "45Sc", "quadrupole_coupling_size_MHz": 15.8, "highest_NQR_line_MHz": 3.09}, "Pt": {"Vzz_1e21_V_per_m2": 13.0, "asymmetry": 0.08, "Vzz_axis": "along c"}, "Ga": {"Vzz_1e21_V_per_m2": 3.13, "asymmetry": 0.12, "isotope": "69Ga", "quadrupole_coupling_size_MHz": 12.9, "highest_NQR_line_MHz": 6.49}}}, "structure": {"cell": {"a": 4.227, "b": 9.757, "c": 6.54}, "sites": [["Sc", "4c", 0, 0.0839, 0.25], ["Pt", "4c", 0, 0.7972, 0.25], ["Ga", "8f", 0, 0.3714, 0.0489]], "relaxed_in": "r²SCAN", "starting_structure": "a calculated one from the Alexandria database"}, "ground_state": {"method": "r²SCAN", "program": "dft", "energy_above_hull_meV_per_atom": 0, "magnetic_order": "none"}, "notes_on_the_results": {"notes": ["By Löwdin's projections in the DFT code, Pt's d orbitals hold 8.95 electrons, and dxy + dx²−y² − (dxz + dyz)/2 − dz² is +0.02, with z along the axis of Vzz. These counts move charge from anions to cations, so they compare only between sites with like neighbours, and to about 0.03 electron. A positive imbalance makes Vzz more positive, but uneven p orbitals, which aren't counted, often outweigh it.", "The gradient at Pt is what is left of large parts that cancel.", "At Sc and Ga, a coarser mesh of k-points may change the gradient by up to a quarter, or by 0.04 × 10²¹ V/m² where it is small.", "Where the asymmetry is near 1, Vzz's sign and axis say little."]}, "run_times": {"this_property": ["r²SCAN single point with electric field gradients (8 atoms, 3,240 k-points): 2.8 min on 4 vCPUs (Intel Xeon).", "r²SCAN single point with electric field gradients on a coarser k-mesh as a check (8 atoms, 1,350 k-points): 66 s on 4 vCPUs (Intel Xeon).", "r²SCAN single point (8 atoms, 648 k-points): 45 s on 4 vCPUs (AMD EPYC).", "Together these used 18 vCPU-minutes."]}}